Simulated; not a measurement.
{"formula": "V2Co2Zn", "space_group": "P4/mbm", "property": "altermagnetism and spin splitting", "method": {"name": "r²SCAN", "program": "The DFT code and BoltzTraP2 26.3.1", "known_error": "Its classing of a given order agreed with a second analysis for all 137 antiferromagnets in our tests, and r²SCAN overstated the largest splitting by 40% in the one metal that we set against photoemission (Yang et al., arXiv:2405.12575)."}, "notes": ["Those differ slightly, which adds to the error of any difference between the runs, and can by itself fail a check.", "The remaining notes are on the crystal's structure and ground state.", "r²SCAN puts the magnetic metals Cr, Fe and Co too low in energy beside many of their compounds, so one that has been made can seem unstable, most of all where that element is among its competing phases.", "r²SCAN can give a metal moments that are too large, or that the real one lacks, and can choose the wrong order."], "structure": {"cell": {"a": 6.669, "c": 2.754}, "sites": [["V", "4g", 0.1678, 0.6678, 0], ["Co", "4h", 0.3697, 0.8697, 0.5], ["Zn", "2b", 0, 0, 0.5]], "relaxed_in": "r²SCAN", "starting_structure": "a calculated one from the Alexandria database"}, "values": {"is_altermagnet": true, "largest_spin_moment_within_a_sphere_μB": 0.75, "wave_type": "d", "mean_splitting_in_the_top_1_eV_of_filled_states_eV": 0.054, "mean_splitting_in_the_bottom_1_eV_of_empty_states_eV": 0.057, "largest_splitting_in_those_filled_states_eV": 0.326, "largest_spin_polarisation_of_a_current_percent": 9, "is_clearly_below_other_sorts_of_order": null, "best_other_order_less_best_altermagnet_meV_per_magnetic_atom": 5.8}, "ground_state": {"method": "r²SCAN", "program": "dft", "energy_above_hull_meV_per_atom": 128, "magnetic_order": "antiferromagnetic"}, "notes_on_the_results": {"notes": ["In the calculated order, spins are parallel out to 2.75 Å, and opposed in 2/3 of the Co–Co pairs at 3.69 Å and in all at 4.61 Å. The real crystal's pattern can be another.", "It is an altermagnet, of d-wave type. No translation or inversion takes one spin's atoms to the other's, but a fourfold rotation does. So the two spins' bands are split, with a sign that changes across two surfaces through Γ. Of the orders that were searched, the best that isn't an altermagnet lies 9.5 meV per Co higher. That compares the best order of each sort on the structure and k-points of the search's rougher runs, and so leaves out what each gains by relaxing. An order that alternates from cell to cell is no altermagnet. For each of the 5 distinct ways to double the cell, the one that is most like this order was also run, with no atom moved from this order's own relaxed structure. The lowest of those, which alternates across the (100) planes, lies 5.8 meV per Co higher. Of the others, 1 couldn't be compared, since it turned into an altermagnet as the electrons converged. One more start in a doubled cell had only some of the spins alternate. Its cell and atoms were relaxed, after which its last run ends as an altermagnet, and isn't counted. The energy that is given for the best other order counts the lowest of the doubled cells too.", "The splittings leave out spin–orbit coupling, and are between each band and the same band of the other spin at its k-point. A mean splitting is over a mesh of 1,009 k-points that is skewed to keep off the planes where symmetry allows no splitting. The largest splitting found in the top 1 eV of the filled states is 0.33 eV, between −0.05 and +0.28 eV from the Fermi level, at a point near k = (0.29, 0.29, 0.38). Bands are paired in order of energy, which understates a splitting where they cross. By BoltzTraP2, at 300 K and with one relaxation time for both spins, a current is polarised by up to 9%, one way along [1 1 0] and the other way along [1 −1 0]. Here k is in the reciprocal axes of the conventional cell."]}, "run_times": {"this_property": ["r²SCAN single point with band energies (10 atoms, 704 k-points, bands at 504 k-points, spin-polarised): 36 s on 16 vCPUs (Intel Xeon).", "BoltzTraP2, band interpolation and Boltzmann transport for one spin (10 atoms, 7 bands, 272 irreducible k-points): 4 s on 16 vCPUs (AMD EPYC).", "r²SCAN single point (10 atoms, 320 k-points, spin-polarised): 27 s on 4 vCPUs (Intel Xeon).", "r²SCAN single point, 6 runs (20 atoms, 160 k-points, spin-polarised): 17 s to 2.9 min each on 16 vCPUs, summing to 7.7 min.", "r²SCAN single point, 2 runs (20 atoms, 160 k-points, spin-polarised): 89 s to 2.2 min each on 16 vCPUs (Intel Xeon).", "r²SCAN relaxation, with its SCF unconverged (20 atoms, 144 k-points, spin-polarised): 40 min on 4 vCPUs (Intel Xeon).", "r²SCAN relaxation (20 atoms, 144 k-points, spin-polarised, 2 steps): 57 min on 16 vCPUs (Intel Xeon).", "r²SCAN single point (20 atoms, 160 k-points, spin-polarised): 66 s on 4 vCPUs (Intel Xeon).", "Together these used 21 vCPU-hours."]}}